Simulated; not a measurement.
{"formula": "VMnSi", "space_group": "P-62m", "property": "electric field gradients and quadrupole couplings", "method": {"name": "r²SCAN", "program": "dft", "known_error": "In our tests on 74 crystals, none a known magnet or with a U, 83 quadrupole couplings lay typically 10% from the measured ones, but small ones can be far off, and in four salts with nearly degenerate d orbitals Fe's Mössbauer splittings were mostly 1.6 to 3 times too large."}, "notes": ["The gradients are for atoms at rest. Vzz is the tensor's principal value of largest size. A coupling is the size of eQVzz/h, for the isotope's tabulated quadrupole moment Q (Stone, IAEA, INDC(NDS)-0833, 2021). A site's number counts its element's sites in the structure's order.", "The remaining notes are on the crystal's structure and ground state.", "A non-collinear magnetic order, of which none was calculated, may be lower.", "r²SCAN can give a metal moments that are too large, or that the real one lacks, and can choose the wrong order."], "caution": "Some of these results are doubtful; see the notes after them.", "values": {"sites": {"V": {"Vzz_1e21_V_per_m2": 1.59, "asymmetry": 0.76, "Vzz_axis": "at right angles to c", "isotope": "51V", "quadrupole_coupling_size_MHz": 2.0, "highest_NQR_line_MHz": 0.402}, "Mn": {"Vzz_1e21_V_per_m2": 1.16, "asymmetry": 0.75, "isotope": "55Mn", "quadrupole_coupling_size_MHz": 9.22, "highest_NQR_line_MHz": 2.54}, "Si1": {"Vzz_1e21_V_per_m2": 0.73, "asymmetry": 0.4}, "Si2": {"Vzz_1e21_V_per_m2": 2.06, "asymmetry": 0.15}}}, "structure": {"cell": {"a": 6.352, "c": 3.283}, "sites": [["V", "3f", 0.4072, 0, 0], ["Mn", "3g", 0.7422, 0, 0.5], ["Si", "1a", 0, 0, 0], ["Si", "2d", "1/3", "2/3", 0.5]], "relaxed_in": "r²SCAN", "starting_structure": "a guess, made by putting other elements into another crystal's structure, and relaxing or resizing it with learned potentials"}, "ground_state": {"method": "r²SCAN", "program": "dft", "energy_above_hull_meV_per_atom": 41, "magnetic_order": "antiferromagnetic"}, "notes_on_the_results": {"notes": ["By Löwdin's projections, V's d orbitals hold 4.06 electrons, and dxy + dx²−y² − (dxz + dyz)/2 − dz² is 0.00, with z along the axis of Vzz. These counts move charge from anions to cations, so they compare only between sites with like neighbours, and to about 0.03 electron. A positive imbalance makes Vzz more positive, but uneven p orbitals, which aren't counted, often outweigh it.", "At Mn, Si1 and Si2, a coarser mesh of k-points may change the gradient by up to a quarter, or by 0.04 × 10²¹ V/m² where it is small.", "The gradients are those of the magnetic state, whose order, uneven filling of the orbitals or slight distortion can give a site a gradient or an asymmetry that the structure's symmetry forbids. Where it makes a site's atoms differ, the largest is given. Vzz runs from −0.91 to +1.59 at V and from +1.10 to +1.16 at Mn. An NQR line leaves out the hyperfine field of that order, which would split it.", "The remaining notes are on the crystal's structure and ground state.", "The crystal's relaxation began in space group Ima2 with 18 atoms in the primitive cell, and ended within 0.03 Å of the higher symmetry of space group P-62m.", "In its magnetic order, a distortion shifts atoms by up to 0.01 Å, which is averaged out in the structure that is given."]}, "run_times": {"this_property": ["r²SCAN single point with electric field gradients, 2 runs (36 atoms, spin-polarised): 3.3 min (240 k-points) and 3.7 min (144 k-points) on 16 vCPUs (AMD EPYC).", "r²SCAN single point (36 atoms, 240 k-points, spin-polarised): 4.0 min on 16 vCPUs (AMD EPYC).", "Together these used 2.9 vCPU-hours."]}}